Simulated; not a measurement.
{"formula": "CaFeHf2N4", "space_group": "Cmcm", "property": "magnetic ground state among collinear orders", "method": {"name": "r²SCAN", "program": "dft", "known_error": "On metals of V to Ni other than oxides and halides in our tests, it told rightly whether a magnet has a net moment or is an antiferromagnet in 82 of 96, made strong magnets' net moments 14% too large on average, and gave moments to 13 of 22 that have no magnetic order. Its competing phases and elements may have used any of our builds. Put on one zero, their energies agreed within 0.13 meV per atom in nine of ten, but about one magnetic run in fifty ended in another state."}, "notes": ["The moments are spins alone, and a site's is that within a sphere whose radius is about 0.4 of its atom's shortest bond.", "A label such as N2 counts that element's sites, in the structure's order.", "The values with spin–orbit coupling rest on a further run, with no atom moved and the spins started along c. All the others leave it out.", "Plain r²SCAN's moments in the antiferromagnetic metals that we tested were about right where the measured ones are large, but 1 to 2 μB too high where those are about 2 μB or less. Plain r²SCAN also gives moments, small or large, to many metals that have no magnetic order."], "caution": "Some of these results are doubtful; see the notes after them.", "structure": {"cell": {"a": 3.224, "b": 10.93, "c": 11.161}, "sites": [["Ca", "4c", 0, 0.1023, 0.25], ["Fe", "4c", 0, 0.8353, 0.25], ["Hf", "8f", 0, 0.3678, 0.0491], ["N", "4a", 0, 0, 0], ["N", "4c", 0, 0.4343, 0.25], ["N", "8f", 0, 0.2637, 0.6097]], "relaxed_in": "r²SCAN", "starting_structure": "a calculated one from the Alexandria database"}, "values": {"magnetic_order": "antiferromagnetic", "kind_of_order_is_decided_in_this_method": true, "net_moment_μB_per_formula_unit": 0.0, "site_moments_μB": {"Fe": [2.71, -2.71], "N2": [0.05, -0.05], "N3": [0.11, -0.11]}, "with_spin_orbit": {"sizes_of_spin_moments_μB": {"Fe": 2.71}}, "without_it_on_the_same_k_points": {"sizes_of_spin_moments_μB": {"Fe": 2.72}}, "list_of_orders": [{"order": "the ground state's order (spins opposed in all of the Fe–Fe pairs at 3.25 Å, half at 5.70 Å and none at 6.68 Å)", "energy_meV_per_magnetic_atom": -131}, {"order": "spins opposed in all of the Fe–Fe pairs at 3.25 Å, half at 5.70 Å and all at 6.68 Å", "energy_meV_per_magnetic_atom": -131}, {"order": "spins opposed in all of the Fe–Fe pairs at 3.25 Å, half at 5.70 Å and half at 6.68 Å", "energy_meV_per_magnetic_atom": -119}, {"order": "spins opposed in half of the Fe–Fe pairs at 3.25 Å, 1/4 at 5.70 Å and none at 6.68 Å", "energy_meV_per_magnetic_atom": -78}, {"order": "parallel spins", "energy_meV_per_magnetic_atom": 0}]}, "ground_state": {"method": "r²SCAN", "program": "dft", "energy_above_hull_meV_per_atom": 69}, "notes_on_the_results": {"notes": ["By their coarse meshes of k-points, the list's energies can be several meV off.", "Spins are opposed in all of the Fe–Fe pairs at 3.22 Å. The spins form (110) layers 1.0 to 2.1 Å apart, two up and two down.", "This is the lowest state found from 13 collinear starts. The list's distances and energies, per Fe, are from rougher runs with fewer k-points, on the structure relaxed from parallel spins. With the two compared states relaxed and with the full k-points, this state lies 167 meV per Fe below parallel spins. The list leaves out further states, from −77 up.", "In its magnetic order, a distortion strains the crystal by up to 0.3% and shifts atoms by up to 0.04 Å, which is averaged out in the structure that is given. Before that averaging, Fe has 4 N (2 at 1.90, 1 at 1.91 and 1 at 1.97 Å).", "Without a U, r²SCAN may turn an insulating nitride with moments into a metal: in our tests HSE06 opened a gap of over 0.3 eV in 12 of 40 such metals."]}}